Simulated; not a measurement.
{"formula": "K2InI3", "space_group": "Immm", "property": "orbital make-up of the electronic states", "method": {"name": "r²SCAN+rVV10, with Löwdin's projections of the states", "program": "our DFT code", "known_error": "In our tests on 61 crystals, our DFT code and VASP agreed within 0.05 eV on a centre and 1 point on a share nine times in ten, but another choice of orbitals often changes a share by 10 to 60% of itself, and typically moves a centre by 0.1 eV, or by 0.3 for an early metal's d and 0.7 for a metal's p."}, "notes": ["Our DFT code projects the states on free atoms' orbitals, made orthogonal by Löwdin's method, and our own script averages over energy, so counts and shares are approximate.", "A shell's centre is the mean energy of the middle 80% of its filled states, over all its element's atoms, and its marks are the means around their 10% and 90% points. Its count includes its share of the bonds, so a formally empty shell has one too.", "Energies are from the valence-band top, and states are counted down to −17 eV. A shell may have gaps between its marks, so its centre is a mean and needn't be a level. Weight in a distant band can pull a mark far out, and the centre too.", "The shares of the highest filled and the lowest empty state are means over any states that are degenerate with them. Those within 0.3 eV can differ, since a flatter band nearby can outweigh that state.", "The rest of the states lies in shells that aren't named, such as most elements' outer s, or in no orbital, as between the atoms. Most metals' empty p shells aren't projected on, so their neighbours' counts and shares take in part of that weight.", "These states are calculated without spin–orbit coupling, which would split I 5p and In 5p.", "The remaining notes are on the crystal's structure and ground state.", "The gap of a halide in r²SCAN+rVV10 is typically 25 to 35% too narrow, by our tests."], "structure": {"cell": {"a": 4.928, "b": 6.961, "c": 14.846}, "sites": [["K", "4i", 0, 0, 0.334], ["In", "2a", 0, 0, 0], ["I", "2d", 0.5, 0, 0.5], ["I", "4j", 0.5, 0, 0.1663]], "relaxed_in": "r²SCAN+rVV10", "starting_structure": "a calculated one from the Alexandria database"}, "values": {"filled_shells": {"K 3p": {"electrons_per_atom": 6.0, "centre_eV": -13.6, "lower_mark_eV": -13.7, "upper_mark_eV": -13.5}, "In 5s": {"electrons_per_atom": 2.0, "centre_eV": -2.82, "lower_mark_eV": -4.4, "upper_mark_eV": -0.2}, "In 5p": {"electrons_per_atom": 1.0, "centre_eV": null, "lower_mark_eV": null, "upper_mark_eV": -1.8}, "I 5p": {"electrons_per_atom": 5.6, "centre_eV": -2.0, "lower_mark_eV": -2.9, "upper_mark_eV": -1.3}}, "shares_within_0.3_eV_of_the_valence_band_top_percent": {"I 5p": 55, "In 5s": 41, "In 5p": 2, "the rest": 3}, "shares_within_0.3_eV_of_the_conduction_band_bottom_percent": {"In 5p": 81, "I 5p": 5, "the rest": 14}, "shares_of_the_highest_filled_state_percent": {"I 5p": 56, "In 5s": 41, "the rest": 2}, "shares_of_the_lowest_empty_state_percent": {"In 5p": 86, "I 5p": 3, "the rest": 12}}, "ground_state": {"method": "r²SCAN+rVV10", "program": "our DFT code", "energy_above_hull_meV_per_atom": 26, "magnetic_order": "none"}, "notes_on_the_results": {"notes": ["Part of In 5p lies far down, among the s bands, which pull its lower mark down to −12.1 eV, and can pull its centre too, which comes out at −3.50 eV, so neither is given as a value.", "The highest energy at which K 3p holds most of the states is −13.55 eV, and the next band begins 1.20 eV above that."]}, "run_times": {"this_property": ["Our DFT code, r²SCAN+rVV10 single point with density of states (6 atoms, 6×6×6 k-mesh, 12×12×12 k-mesh for the density of states): 21 s on 16 vCPUs (AMD EPYC)."]}}